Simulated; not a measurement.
{"formula": "CuAu5Zn4", "space_group": "P4/mmm", "property": "plasma frequency and Fermi velocity", "method": {"name": "r²SCAN", "program": "The DFT code and BoltzTraP2 26.3.1", "known_error": "In our tests on 28 metals, its plasma frequencies missed the measured ones by 13% in the median and were mostly too high, most of all in the magnets Fe and FeSn, at 1.7 and 2.6 times the measured."}, "notes": ["BoltzTraP2 interpolated the bands from 2189 irreducible k-points. The sums over the Fermi surface are at 300 K, without spin–orbit coupling. The plasma frequency is Drude's, unscreened. All electrons are taken to have one mean free path λ, which isn't calculated. Correlations that make electrons heavier are left out."], "values": {"plasma_frequency_eV": 8.77, "rms_fermi_velocity_1e5_m_per_s": 13.6, "resistivity_times_mean_free_path_1e-16_ohm_m2": 8.85, "lowest_plasma_frequency_eV": 8.54, "highest_plasma_frequency_eV": 8.89, "resistivity_times_mean_free_path_along_best_axis_1e-16_ohm_m2": 8.49, "resistivity_times_mean_free_path_along_worst_axis_1e-16_ohm_m2": 9.67}, "structure": {"cell": {"a": 3.166, "c": 15.335}, "sites": [["Cu", "1a", 0, 0, 0], ["Au", "1d", 0.5, 0.5, 0.5], ["Au", "2h", 0.5, 0.5, 0.0967], ["Au", "2h", 0.5, 0.5, 0.2972], ["Zn", "2g", 0, 0, 0.1942], ["Zn", "2g", 0, 0, 0.3986]], "relaxed_in": "r²SCAN", "starting_structure": "a calculated one from the Alexandria database"}, "ground_state": {"method": "r²SCAN", "program": "dft", "energy_above_hull_meV_per_atom": 9, "magnetic_order": "none"}, "notes_on_the_results": {"notes": ["The plasma frequency is 8.89 eV in the ab plane and 8.54 along c, with a root mean square of 8.77. On their own k-mesh, these sums have 0.25 states per eV and atom at the Fermi level.", "The resistivity times λ is 8.49 × 10⁻¹⁶ Ω m² in the ab plane and 9.67 along c, with a harmonic mean of 8.85."]}, "run_times": {"this_property": ["r²SCAN single point with band energies (10 atoms, 324 k-points, bands at 63 k-points): 18 s on 4 vCPUs (AMD EPYC).", "r²SCAN single point with band energies, 9 runs (10 atoms, 324 k-points): from 10 s (bands at 144 k-points) to 21 s (bands at 1,094 k-points) on 16 vCPUs (AMD EPYC), summing to 2.5 min.", "BoltzTraP2, band interpolation and Boltzmann transport, 5 runs (10 atoms): from 16 s (6 bands, 63 irreducible k-points) to 46 s (8 bands, 2,189 irreducible k-points) on 4 vCPUs (AMD EPYC), summing to 2.0 min.", "Together these used 49 vCPU-minutes."]}}